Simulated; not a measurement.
{"formula": "NiAl2O4", "space_group": "Imma", "property": "relaxed structure and formation energy", "method": {"name": "r²SCAN+U (U = 2.4 eV on Ni)", "program": "dft", "known_error": "On oxides and halides with a U in our tests, it missed measured formation enthalpies by 0.03 eV per atom and volumes by 1% on average. Its competing phases and elements may have used one too. Put on one zero, their energies agreed within 0.13 meV per atom in nine of ten, but about one magnetic run in fifty ended in another state."}, "notes": ["A learned potential took the relaxation's first steps, and DFT finished it. No distortion of lower symmetry was looked for, except any that an order of spins or orbitals brings, so the crystal may be unstable against one.", "The hull is built from a list of measured and predicted phases of these elements, in the same method. Most of those were relaxed by a learned potential and then loosely by DFT, which in a few left the potential's cell as it was.", "The energies of the metals with a U, and of O₂, F₂ and Cl₂, each have a shift that is fitted to measured formation enthalpies.", "A label such as Al1 counts that element's sites, in the structure's order.", "The formation energy is relative to Ni's fitted energy, fcc Al and O₂'s fitted energy.", "The relaxed crystal is itself among the listed phases, one from the Materials Project.", "Its gap is called direct or indirect in the zone of the magnetic cell, which is twice as large as the crystal's primitive cell and folds its bands.", "In our tests on oxides of divalent Mn or Ni, the gap in r²SCAN with a U was mostly too narrow, by up to 1.8 eV.", "r²SCAN+U can choose the wrong magnetic order, or give one to a crystal that really has none."], "structure": {"cell": {"a": 5.627, "b": 5.735, "c": 8.066}, "sites": [["Ni", "4c", 0.25, 0.25, 0.25], ["Al", "4a", 0, 0, 0], ["Al", "4e", 0, 0.25, 0.6328], ["O", "8h", 0, 0.0029, 0.7662], ["O", "8i", 0.2347, 0.25, 0.9961]], "relaxed_in": "r²SCAN+U (U = 2.4 eV on Ni)", "before_relaxation": {"source": "a calculated one from the Alexandria database", "space_group": "Imma", "cell": {"a": 5.673, "b": 5.782, "c": 8.13}, "sites": [["Ni", "4c", 0.25, 0.25, 0.25], ["Al", "4a", 0, 0, 0], ["Al", "4e", 0, 0.25, 0.6333], ["O", "8h", 0, 0.0022, 0.7661], ["O", "8i", 0.235, 0.25, 0.996]]}}, "values": {"formation_energy_eV_per_atom": -2.773, "energy_above_hull_meV_per_atom": 20, "band_gap_eV": 4.04, "gap_is_direct": true, "least_direct_gap_eV": 4.04, "density_g_per_cm3": 4.51, "volume_Å3_per_atom": 9.3, "magnetic_order": "antiferromagnetic", "kind_of_order_is_decided_in_this_method": true, "net_moment_μB_per_formula_unit": 0.0, "dimensions_of_bonding": 3, "is_polar": false, "nearest_neighbours_Å": {"Al–O": 1.78, "Ni–O": 2.02}, "neighbours": {"Ni": "6 O (4 at 2.02 and 2 at 2.05 Å) [NiO₆ octahedron, angles 85 to 95°]", "Al1": "6 O (2 at 1.89 and 4 at 1.95 Å) [AlO₆ octahedron, angles 85 to 95°]", "Al2": "4 O (2 at 1.78 and 2 at 1.82 Å) [AlO₄ tetrahedron]", "O1": "2 Al at 1.78 and 1.89 Å and 2 Ni at 2.02 Å", "O2": "3 Al (1 at 1.82 and 2 at 1.95 Å) and 1 Ni at 2.05 Å"}, "shortest_distances_of_other_pairs_Å": {"Ni–Ni": 2.81, "Ni–Al": 2.85, "Al–Al": 2.87}, "lowest_mixture_of_other_formulas": [{"formula": "Al2O3", "space_group": "R-3c", "share_of_atoms": 0.714, "formation_energy_eV_per_atom": -3.397, "structure_is_from": "the Materials Project"}, {"formula": "NiO", "space_group": "Fm-3m", "share_of_atoms": 0.286, "formation_energy_eV_per_atom": -1.234, "structure_is_from": "the Materials Project"}], "energy_above_that_mixture_meV_per_atom": 6}, "measured": ["Measured on NiAl2O4 (spinel, Fd-3m): density 4.45 g/cm³.", "Measured on NiAl2O4 (spinel, Fd-3m): density 4.52 g/cm³ (X-ray density).", "Measured on NiAl2O4 (Fd-3m): formation enthalpy -459.25 kcal/mol (298 K).", "Measured on NiAl2O4 (Fd-3m): formation enthalpy -1915.9 kJ/mol (298 K).", "Measured on NiAl2O4 (cubic, Fd-3m): formation enthalpy -1920.5 kJ/mol (298 K).", "Measured on NiAl2O4 (spinel, Fd-3m): optical gap 3.34 eV (ceramic, 298 K, UV-Vis absorption).", "Measured on NiAl2O4 (spinel, Fd-3m): optical gap 3.34 eV (ceramic, 298 K, direct-transition plot, UV-Vis absorption)."], "notes_on_the_results": {"notes": ["Through its 6 O, Ni shares edges with 2 Ni and 4 Al, and corners with 6 Al. Through its 6 O, Al1 shares edges with 4 Ni and 2 Al, and corners with 6 Al (Al–O–Al 124 to 128°). Through its 4 O, Al2 shares corners with 6 Ni and 6 Al (Al–O–Al 124 to 128°).", "The crystal lies 20 meV per atom above another structure of this formula, one from OQMD in space group P4_122. That structure has a formation energy of −2.794 eV per atom and 9.3 Å³ per atom, and is listed with 28 atoms in its primitive cell. On its own mesh of k-points, that structure's gap is 3.7 eV in r²SCAN+U (a full calculation may find another magnetic order, and a gap that differs by about 1 eV).", "Another structure of this formula, one from the Materials Project in space group C2/c, lies 41 meV per atom above the crystal.", "Occupations of the d shells' natural orbitals, out of 1 for each spin, with U = 2.4 eV on Ni: Ni, majority 1.00 × 5 and minority 1.00 × 2, 0.99, 0.16, 0.15."]}, "run_times": {"relaxation_and_ground_state": ["The learned potential PET-OMat, first guess at the structure, which DFT may not use (14 atoms): 10 s on 4 vCPUs (Intel Xeon).", "r²SCAN+U single point, 11 runs: from 8 s (14 atoms, 4×4×4 k-mesh, light settings) to 25 s (28 atoms, 32 k-points, spin-polarised, light settings) on 4 vCPUs (AMD EPYC), summing to 3.0 min.", "r²SCAN+U single point, 2 runs (spin-polarised): 9 s (14 atoms, 300 k-points) and 14 s (28 atoms, 150 k-points) on 16 vCPUs (AMD EPYC).", "r²SCAN+U relaxation (14 atoms, 4×4×4 k-mesh, spin-polarised, 5 steps): 8 s on 16 vCPUs (AMD EPYC).", "r²SCAN+U single point with band energies, 3 runs (28 atoms, 150 k-points, spin-polarised): from 17 s (bands at 16 k-points) to 30 s (bands at 72 k-points) on 16 vCPUs (AMD EPYC), summing to 65 s.", "Together these used 38 vCPU-minutes."]}}